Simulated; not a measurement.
{"formula": "Gd2TeSe2", "space_group": "Immm", "property": "electric field gradients and quadrupole couplings", "method": {"name": "r²SCAN+rVV10", "program": "dft", "known_error": "In our tests on 74 crystals, none a known magnet or with a U, 83 quadrupole couplings lay typically 10% from the measured ones, but small ones can be far off, and in four salts with nearly degenerate d orbitals Fe's Mössbauer splittings were mostly 1.6 to 3 times too large."}, "notes": ["The gradients are for atoms at rest. Vzz is the tensor's principal value of largest size. A coupling is the size of eQVzz/h, for the isotope's tabulated quadrupole moment Q (Stone, IAEA, INDC(NDS)-0833, 2021).", "Spin–orbit coupling is left out, which can move the gradients at and beside Gd and Te. In our tests it moved some heavy elements' by next to nothing, and Bi's in Bi₂Se₃ by over half.", "The gradient at Gd is less sure than the known error says: in our tests on three metals, Gd's was 0.4 to 1.6 times the measured one.", "The gradients are those of the magnetic state, whose order, uneven filling of the orbitals or slight distortion can give a site a gradient or an asymmetry that the structure's symmetry forbids. Where it makes a site's atoms differ, the largest is given. An NQR line leaves out the hyperfine field of that order, which would split it.", "The remaining notes are on the crystal's structure and ground state.", "The gap in r²SCAN+rVV10 is typically 20 to 30% too narrow, by our tests.", "With spin–orbit coupling a gap in r²SCAN+rVV10 is usually too narrow, so it needn't be nearer the real one than the gap without.", "r²SCAN+rVV10 can choose the wrong magnetic order, or give one to a crystal that really has none."], "caution": "Some of these results are doubtful; see the notes after them.", "values": {"sites": {"Gd": {"Vzz_1e21_V_per_m2": 1.74, "asymmetry": 0.62, "Vzz_axis": "along c", "isotope": "155Gd", "quadrupole_coupling_size_MHz": 53.4, "highest_NQR_line_MHz": 28.3}, "Te": {"Vzz_1e21_V_per_m2": -6.51, "asymmetry": 0.66}, "Se": {"Vzz_1e21_V_per_m2": 0.83, "asymmetry": 0.94}}}, "structure": {"cell": {"a": 4.278, "b": 5.674, "c": 13.457}, "sites": [["Gd", "4i", 0, 0, 0.1651], ["Te", "2b", 0, 0.5, 0.5], ["Se", "4j", 0.5, 0, 0.308]], "relaxed_in": "r²SCAN+rVV10", "starting_structure": "a calculated one, made by putting other elements into a structure from the Materials Project or the Crystallography Open Database and relaxing it with the learned potential PET-OMat"}, "ground_state": {"method": "r²SCAN+rVV10", "program": "dft", "energy_above_hull_meV_per_atom": 33, "magnetic_order": "antiferromagnetic"}, "notes_on_the_results": {"notes": ["Where the asymmetry is near 1, Vzz's sign and axis say little."]}, "run_times": {"this_property": ["r²SCAN+rVV10 single point with electric field gradients (10 atoms, 144 k-points, spin-polarised): 34 s on 16 vCPUs (AMD EPYC)."]}}